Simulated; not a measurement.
{"formula": "V5Re4", "space_group": "I4/mmm", "property": "relaxed structure and formation energy", "method": {"name": "r²SCAN", "program": "our DFT code", "known_error": "On alloys and other crystals with few anions or none in our tests, it missed measured formation enthalpies by 0.05 eV per atom and volumes by 1.5% on average. Its competing phases and elements may have used any of our builds. Put on one zero, their energies agreed within 0.13 meV per atom in nine of ten, but about one magnetic run in fifty ended in another state."}, "notes": ["A learned potential took the relaxation's first steps, and DFT finished it. No distortion of lower symmetry was looked for, except any that an order of spins or orbitals brings, so the crystal may be unstable against one.", "The values with spin–orbit coupling rest on a further run, with no atom moved. All the others leave it out. In our tests on six compounds, our DFT code and VASP differed by 0.01 eV per atom on average in the coupling's effect on the formation energy.", "The hull is built from a list of measured and predicted phases of these elements, in the same method. Most of those were relaxed by a learned potential and then loosely by DFT, which in a few left the potential's cell as it was.", "In our tests the cohesive energies of 22 transition metals missed by 0.4 eV per atom on average, and a compound carries its elements' errors in proportion.", "The states at the Fermi level are averaged over about 0.1 eV.", "A label such as V1 counts that element's sites, in the structure's order.", "The formation energy is relative to bcc V and hcp Re.", "Our list of phases has no other structure of this formula, so none was compared."], "structure": {"cell": {"a": 9.061, "c": 3.02}, "sites": [["V", "2a", 0, 0, 0], ["V", "8i", 0.3335, 0, 0], ["Re", "8h", 0.3342, 0.3342, 0]], "relaxed_in": "r²SCAN", "before_relaxation": {"source": "a calculated one from the Alexandria database", "space_group": "I4/mmm", "cell": {"a": 9.12, "c": 3.036}, "sites": [["V", "2a", 0, 0, 0], ["V", "8i", 0.3341, 0, 0], ["Re", "8h", 0.3343, 0.3343, 0]]}}, "values": {"formation_energy_eV_per_atom": -0.385, "energy_above_hull_meV_per_atom": 45, "cohesive_energy_eV_per_atom": 6.33, "band_gap_eV": 0.0, "states_at_fermi_level_per_eV_per_atom": 0.48, "unenhanced_sommerfeld_coefficient_mJ_per_K2_per_mol_of_atoms": 1.13, "density_g_per_cm3": 13.39, "volume_Å3_per_atom": 13.77, "magnetic_order": "none", "formation_energy_with_spin_orbit_eV_per_atom": -0.368, "band_gap_with_spin_orbit_eV": 0.0, "states_at_fermi_level_with_spin_orbit_per_eV_per_atom": 0.49, "dimensions_of_bonding": 3, "is_polar": false, "nearest_neighbours_Å": {"V–Re": 2.61, "V–V": 2.61}, "neighbours": {"V1": "8 Re at 2.61 Å and 6 V at 3.02 Å", "V2": "8 V (4 at 2.61 and 4 at 3.02 Å) and 6 Re (4 at 2.62 and 2 at 3.03 Å)", "Re": "8 V (2 at 2.61, 4 at 2.62 and 2 at 3.03 Å) and 6 Re (2 at 2.63, 2 at 3.00 and 2 at 3.02 Å)"}, "lowest_mixture_of_other_formulas": [{"formula": "V7Re5", "space_group": "Cmmm", "share_of_atoms": 0.667, "formation_energy_eV_per_atom": -0.426, "structure_is_by_analogy": true}, {"formula": "VRe", "space_group": "Pm-3m", "share_of_atoms": 0.333, "formation_energy_eV_per_atom": -0.438, "structure_is_by_analogy": true}], "energy_above_that_mixture_meV_per_atom": 45}, "notes_on_the_results": {"notes": ["The relaxed crystal is itself among the listed phases, one from Alexandria.", "No lower state came from starting with parallel or opposed spins."]}, "run_times": {"relaxation_and_ground_state": ["The learned potential PET-OMat, first guess at the structure, which DFT may not use (9 atoms): 9 s on 4 vCPUs (Intel Xeon).", "Our DFT code, r²SCAN single point, 12 runs: from 7 s (9 atoms, 375 k-points, light settings) to 47 s (18 atoms, 160 k-points, spin-polarised, light settings) on 4 vCPUs (Intel Xeon), summing to 3.8 min.", "Our DFT code, r²SCAN single point, 4 runs (18 atoms, 160 k-points, spin-polarised, light settings): 23 to 27 s each on 16 vCPUs (Intel Xeon), summing to 1.7 min.", "Our DFT code, r²SCAN relaxation (9 atoms, 375 k-points, 6 steps): 17 s on 4 vCPUs (Intel Xeon).", "Our DFT code, r²SCAN relaxation (9 atoms, 768 k-points, 5 steps): 13 s on 16 vCPUs (Intel Xeon).", "Our DFT code, r²SCAN single point with band energies (9 atoms, 375 k-points, bands at 176 k-points): 15 s on 16 vCPUs (Intel Xeon).", "Our DFT code, r²SCAN single point with density of states (9 atoms, 192 k-points, 1,536-point k-mesh for the density of states): 24 s on 4 vCPUs (Intel Xeon).", "Our DFT code, r²SCAN+SOC single point with density of states (9 atoms, 192 k-points, 1,536-point k-mesh for the density of states): 26 s on 16 vCPUs (Intel Xeon).", "Together these used 60 vCPU-minutes."]}}